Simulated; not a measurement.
{"formula": "Ti3Fe2Ga", "space_group": "P4/mmm", "property": "magnetic ordering temperature, exchange couplings and magnons", "method": {"name": "r²SCAN linear response, with a classical Monte Carlo", "program": "The DFT code and UppASD 6.0.2"}, "notes": ["The spins are turned slightly, with all the electrons free to relax, and the energy is mapped on E = −Σ J e·e over pairs of unit vectors, so a positive J favours parallel spins.", "The Curie–Weiss temperature is much rougher than an ordering temperature, and can have the wrong sign where couplings compete.", "A coupling's neighbours are the number of such pairs that an atom of its first site has, on average.", "An element's sites are numbered as they come in the structure.", "The remaining notes are on the crystal's structure and ground state.", "r²SCAN puts the magnetic metals Cr, Fe and Co too low in energy beside many of their compounds, so one that has been made can seem unstable, most of all where that element is among its competing phases.", "r²SCAN can give a metal moments that are too large, or that the real one lacks, and can choose the wrong order."], "caution": "Some of these results are doubtful; see the notes after them.", "values": {"neel_temperature_K": 706, "mean_field_temperature_K": 1030, "curie_weiss_temperature_K": 1020, "model_keeps_the_order": true, "magnon_bandwidth_meV": 511, "mean_spins_by_hirshfeld_partitioning_μB": {"Fe": 1.58}, "chief_couplings": [{"pair": "Fe–Fe", "distance_Å": 3.06, "neighbours": 5, "spins": "parallel", "J_meV": 37.2}, {"pair": "Fe–Fe", "distance_Å": 4.33, "neighbours": 4, "spins": "parallel", "J_meV": 5.6}, {"pair": "Fe–Fe", "distance_Å": 4.33, "neighbours": 4, "spins": "parallel", "J_meV": 2.8}, {"pair": "Fe–Fe", "distance_Å": 5.3, "neighbours": 4, "spins": "parallel", "J_meV": 1.7}, {"pair": "Fe–Fe", "distance_Å": 6.12, "neighbours": 4, "spins": "parallel", "J_meV": 6.9}, {"pair": "Fe–Fe", "distance_Å": 9.08, "neighbours": 2, "spins": "opposed", "J_meV": -1.5}]}, "structure": {"cell": {"a": 3.062, "c": 9.076}, "sites": [["Ti", "1a", 0, 0, 0], ["Ti", "2g", 0, 0, 0.3174], ["Fe", "2h", 0.5, 0.5, 0.1686], ["Ga", "1d", 0.5, 0.5, 0.5]], "relaxed_in": "r²SCAN", "starting_structure": "a calculated one from the Alexandria database"}, "ground_state": {"method": "r²SCAN", "program": "dft", "energy_above_hull_meV_per_atom": 24, "magnetic_order": "antiferromagnetic", "kind_of_order_is_decided_in_this_method": false}, "notes_on_the_results": {"notes": ["In this calculation it is a metal. The moments on Ti1 (0.96 μB) and Ti2 (0.68 μB) count as induced, and not as spins. Induced moments are by Hirshfeld's partitioning. The spins of Fe are given the atoms' own moments, by Hirshfeld's partitioning, since the DFT code's figure for the moment that turns with each is much smaller, or of the other sign. The magnons depend on that choice, and are rough.", "All of one atom's couplings add up to: Fe +266 meV. In such a sum each counts as positive where it favours this order. The model fades them out between 12 and 24 Å, and each sum is of the faded ones, though the chief couplings are given whole. In the model, parallel spins lie 1.0 meV per spin above this order, with the structure held.", "In the model this order is stable against every small turn, so no spiral, canting or other order lies lower.", "In one direction its order has next to no stiffness, since its layers or chains are hardly coupled or since couplings cancel, and a lone layer or chain of such spins never quite orders. So the Monte Carlo's figure is only an estimate: the temperature at which the order spreads across the finite sample that was simulated, or across one of its layers. Whether and where the real crystal orders would depend on its anisotropy and on quantum fluctuations, which are left out.", "The magnons are from linear spin-wave theory without anisotropy, and a softer mode lies below the long waves, so no speed is given for them. The higher magnons would be broadened by the electrons' spin flips.", "The response is on a k-mesh of 768 points, with a smearing of 0.1 eV.", "A metal's distant couplings converge slowly. In our test on 142 metals of up to 16 atoms, by the force theorem, a k-mesh 1.5 times as fine, with the couplings faded out by 36 Å, changed the mean-field temperature by a median 1%. It changed those stiffnesses and magnon speeds that we would give as values by a median 3%, and one in ten by over 14%, and it reversed the order's stability against small turns in 9 of the metals.", "The remaining notes are on the crystal's structure and ground state.", "The magnetic order is undecided, since the lowest states are too close to rank with confidence."]}, "run_times": {"this_property": ["r²SCAN single point (12 atoms, 98 k-points, spin-polarised, light settings): 10 s on 4 vCPUs (AMD EPYC).", "r²SCAN single point with exchange couplings (12 atoms, 768 k-points, spin-polarised): 28 min on 8 vCPUs (Intel Xeon).", "UppASD, classical Heisenberg Monte Carlo temperature scan with the model's ground state and spin waves (4 spins and 2,762 couplings per cell, supercells of some thousands of spins): 9.1 min on 4 vCPUs (AMD EPYC).", "Together these used 4.3 vCPU-hours."]}}